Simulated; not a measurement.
{"series": "AlN with 4 X on cation sites, in a cell of 48 formula units, as a film at -2% strain", "what_changes": "the element X", "about": "These values are gathered from the members' own records, and the series may have further members that aren't given here. A pair of members is compared in the methods that have both. The methods disagree on it if two put it in opposite orders, each by more than any stated margin, and it's otherwise too close to tell if one is within that margin. Signs are counted likewise. A percentage is null where the mean size is within the margin. Agreement between methods doesn't show that they're right.", "quantities": [{"quantity": "the wurtzite phase's gap, in eV", "methods_and_checks": ["DFT, from structures that the learned potential PET-MAD proposed. Each semilocal functional has its own relaxations, and any other method is a single point on those of r²SCAN+rVV10. A film is a bulk cell, strained from its own composition's stress-free wurtzite phase. The gap counts a defect's level. The nearest checks against measurements follow. The HSE06 gap, against AlScN, AlBN, AlYN and ZnMgO films: 12% off on 13 values (mark 10%); the changes are 39% off; 7 of 8 go the right way. This missed our marks."], "members": [{"member": "Sc", "r²SCAN+rVV10": 4.89, "r²SCAN": 4.91, "PBEsol": 4.3, "LDA": 4.31, "HSE06": 5.83}, {"member": "B", "r²SCAN+rVV10": 5.26, "r²SCAN": 5.27, "PBEsol": 4.46, "LDA": 4.71, "HSE06": 6.03}, {"member": "Y", "r²SCAN+rVV10": 4.31, "r²SCAN": 4.33, "PBEsol": 3.62, "LDA": 3.83, "HSE06": 5.1}, {"member": "Gd", "r²SCAN+rVV10": 4.2, "r²SCAN": 4.22, "PBEsol": 3.51, "LDA": 3.72, "HSE06": 4.96}, {"member": "La", "r²SCAN+rVV10": 3.44, "r²SCAN": 3.46, "PBEsol": 2.8, "LDA": 2.93, "HSE06": 4.29}, {"member": "Lu", "r²SCAN+rVV10": 4.58, "r²SCAN": 4.6, "PBEsol": 3.87, "LDA": 4.13, "HSE06": 5.36}, {"member": "In", "r²SCAN+rVV10": 4.23, "r²SCAN": 4.23, "PBEsol": 3.56, "LDA": 3.8, "HSE06": 5.02}], "agreement": {"margin": 0.03, "all methods": {"on_each_member's_sign": {"agree": 7, "disagree": 0}, "on_each_pair's_order": {"agree": 19, "disagree": 0, "too_close_to_tell": 2}}, "r²SCAN against r²SCAN+rVV10": {"on_each_member's_sign": {"agree": 7, "disagree": 0}, "on_each_pair's_order": {"agree": 20, "disagree": 0, "too_close_to_tell": 1}, "mean_difference": 0.0157, "mean_absolute_difference_as_percent_of_the_mean_size": 0.4, "mean_absolute_difference_in_changes_between_members_as_percent_of_their_mean_size": 1.1}, "PBEsol against r²SCAN+rVV10": {"on_each_member's_sign": {"agree": 7, "disagree": 0}, "on_each_pair's_order": {"agree": 20, "disagree": 0, "too_close_to_tell": 1}, "mean_difference": -0.684, "mean_absolute_difference_as_percent_of_the_mean_size": 15.5, "mean_absolute_difference_in_changes_between_members_as_percent_of_their_mean_size": 11.0}, "LDA against r²SCAN+rVV10": {"on_each_member's_sign": {"agree": 7, "disagree": 0}, "on_each_pair's_order": {"agree": 19, "disagree": 0, "too_close_to_tell": 2}, "mean_difference": -0.497, "mean_absolute_difference_as_percent_of_the_mean_size": 11.3, "mean_absolute_difference_in_changes_between_members_as_percent_of_their_mean_size": 9.5}, "HSE06 against r²SCAN+rVV10": {"on_each_member's_sign": {"agree": 7, "disagree": 0}, "on_each_pair's_order": {"agree": 20, "disagree": 0, "too_close_to_tell": 1}, "mean_difference": 0.811, "mean_absolute_difference_as_percent_of_the_mean_size": 18.4, "mean_absolute_difference_in_changes_between_members_as_percent_of_their_mean_size": 9.9}}}, {"quantity": "the barrier to uniform reversal by the layered hexagonal structure, in meV per formula unit", "methods_and_checks": ["DFT, from structures that the learned potential PET-MAD proposed. Each semilocal functional has its own relaxations, and any other method is a single point on those of r²SCAN+rVV10. A film is a bulk cell, strained from its own composition's stress-free wurtzite phase. A barrier is its top over the starting state, so it leaves out the larger climb from any lower structure on the way. Barriers have no measured values. The nearest checks against measurements follow, for r²SCAN+rVV10. The steepest slope of a uniform reversal's energy against its polarisation, in stress-free cells, against alloy films' coercive fields: 4.0 times as large on 9 values (mark 50%). This missed our marks. In clamped AlScN it's 6 times. Films switch by nuclei and moving walls. That slope's relative changes, against those of coercive fields: the changes are 39% off; 12 of 14 go the right way. This met our marks."], "members": [{"member": "Sc", "r²SCAN+rVV10": 548.7, "r²SCAN": 551.3, "PBEsol": 504.6, "LDA": 516.7, "HSE06": 542.9}, {"member": "B", "r²SCAN+rVV10": 527.4, "r²SCAN": 521.1, "PBEsol": 502.0, "LDA": 521.4, "HSE06": 520.3}, {"member": "Y", "r²SCAN+rVV10": 567.6, "r²SCAN": 567.0, "PBEsol": 524.8, "LDA": 540.8, "HSE06": 558.3}, {"member": "Gd", "r²SCAN+rVV10": 581.9, "r²SCAN": 579.5, "PBEsol": 541.1, "LDA": 558.3, "HSE06": 574.6}, {"member": "La", "r²SCAN+rVV10": 549.4, "r²SCAN": 538.2, "PBEsol": 525.4, "LDA": 542.5, "HSE06": 543.5}, {"member": "Lu", "r²SCAN+rVV10": 568.0, "r²SCAN": 569.1, "PBEsol": 525.4, "LDA": 540.4, "HSE06": 566.1}, {"member": "In", "r²SCAN+rVV10": 641.6, "r²SCAN": 640.0, "PBEsol": 602.1, "LDA": 622.9, "HSE06": 634.0}], "agreement": {"margin": 2.0, "all methods": {"on_each_member's_sign": {"agree": 7, "disagree": 0}, "on_each_pair's_order": {"agree": 16, "disagree": 3, "too_close_to_tell": 2}}, "r²SCAN against r²SCAN+rVV10": {"on_each_member's_sign": {"agree": 7, "disagree": 0}, "on_each_pair's_order": {"agree": 19, "disagree": 0, "too_close_to_tell": 2}, "mean_difference": -2.63, "mean_absolute_difference_as_percent_of_the_mean_size": 0.6, "mean_absolute_difference_in_changes_between_members_as_percent_of_their_mean_size": 13.6}, "PBEsol against r²SCAN+rVV10": {"on_each_member's_sign": {"agree": 7, "disagree": 0}, "on_each_pair's_order": {"agree": 17, "disagree": 0, "too_close_to_tell": 4}, "mean_difference": -37.0, "mean_absolute_difference_as_percent_of_the_mean_size": 6.5, "mean_absolute_difference_in_changes_between_members_as_percent_of_their_mean_size": 23.0}, "LDA against r²SCAN+rVV10": {"on_each_member's_sign": {"agree": 7, "disagree": 0}, "on_each_pair's_order": {"agree": 16, "disagree": 2, "too_close_to_tell": 3}, "mean_difference": -20.2, "mean_absolute_difference_as_percent_of_the_mean_size": 3.6, "mean_absolute_difference_in_changes_between_members_as_percent_of_their_mean_size": 29.8}, "HSE06 against r²SCAN+rVV10": {"on_each_member's_sign": {"agree": 7, "disagree": 0}, "on_each_pair's_order": {"agree": 19, "disagree": 0, "too_close_to_tell": 2}, "mean_difference": -6.41, "mean_absolute_difference_as_percent_of_the_mean_size": 1.1, "mean_absolute_difference_in_changes_between_members_as_percent_of_their_mean_size": 6.4}}}, {"quantity": "the barrier on the lowest free path found, in meV per formula unit", "methods_and_checks": ["DFT, from structures that the learned potential PET-MAD proposed. Each semilocal functional has its own relaxations, and any other method is a single point on those of r²SCAN+rVV10. A film is a bulk cell, strained from its own composition's stress-free wurtzite phase. A barrier is its top over the starting state, so it leaves out the larger climb from any lower structure on the way. On a free path the rows of atoms needn't reverse in step, so its barrier depends on the cell's size. The main method is r²SCAN+rVV10. The other methods have only the saddle that is highest in the main one. Barriers have no measured values. The nearest checks against measurements follow, for r²SCAN+rVV10. The steepest slope of a uniform reversal's energy against its polarisation, in stress-free cells, against alloy films' coercive fields: 4.0 times as large on 9 values (mark 50%). This missed our marks. In clamped AlScN it's 6 times. Films switch by nuclei and moving walls. That slope's relative changes, against those of coercive fields: the changes are 39% off; 12 of 14 go the right way. This met our marks."], "members": [{"member": "Sc", "r²SCAN+rVV10": 87.1, "r²SCAN": 82.6, "PBEsol": 85.9, "LDA": 89.9, "HSE06": 83.1}, {"member": "B", "r²SCAN+rVV10": 92.2, "r²SCAN": 87.5, "PBEsol": 91.2, "LDA": 95.3, "HSE06": 88.7}, {"member": "Y", "r²SCAN+rVV10": 73.2, "r²SCAN": 68.6, "PBEsol": 73.8, "LDA": 77.2, "HSE06": 69.6}, {"member": "Gd", "r²SCAN+rVV10": 72.0, "r²SCAN": 68.1, "PBEsol": 72.3, "LDA": 75.4, "HSE06": 68.1}, {"member": "La", "r²SCAN+rVV10": 55.6, "r²SCAN": 53.4, "PBEsol": 53.1, "LDA": 55.7, "HSE06": 52.6}, {"member": "Lu", "r²SCAN+rVV10": 83.3, "r²SCAN": 78.3, "PBEsol": 82.5, "LDA": 86.6, "HSE06": 77.6}, {"member": "In", "r²SCAN+rVV10": 100.7, "r²SCAN": 95.7, "PBEsol": 99.1, "LDA": 103.5, "HSE06": 96.0}], "agreement": {"margin": 2.0, "all methods": {"on_each_member's_sign": {"agree": 7, "disagree": 0}, "on_each_pair's_order": {"agree": 20, "disagree": 0, "too_close_to_tell": 1}}, "r²SCAN against r²SCAN+rVV10": {"on_each_member's_sign": {"agree": 7, "disagree": 0}, "on_each_pair's_order": {"agree": 20, "disagree": 0, "too_close_to_tell": 1}, "mean_difference": -4.27, "mean_absolute_difference_as_percent_of_the_mean_size": 5.3, "mean_absolute_difference_in_changes_between_members_as_percent_of_their_mean_size": 5.7}, "PBEsol against r²SCAN+rVV10": {"on_each_member's_sign": {"agree": 7, "disagree": 0}, "on_each_pair's_order": {"agree": 20, "disagree": 0, "too_close_to_tell": 1}, "mean_difference": -0.886, "mean_absolute_difference_as_percent_of_the_mean_size": 1.4, "mean_absolute_difference_in_changes_between_members_as_percent_of_their_mean_size": 7.1}, "LDA against r²SCAN+rVV10": {"on_each_member's_sign": {"agree": 7, "disagree": 0}, "on_each_pair's_order": {"agree": 20, "disagree": 0, "too_close_to_tell": 1}, "mean_difference": 2.79, "mean_absolute_difference_as_percent_of_the_mean_size": 3.5, "mean_absolute_difference_in_changes_between_members_as_percent_of_their_mean_size": 7.1}, "HSE06 against r²SCAN+rVV10": {"on_each_member's_sign": {"agree": 7, "disagree": 0}, "on_each_pair's_order": {"agree": 20, "disagree": 0, "too_close_to_tell": 1}, "mean_difference": -4.06, "mean_absolute_difference_as_percent_of_the_mean_size": 5.0, "mean_absolute_difference_in_changes_between_members_as_percent_of_their_mean_size": 5.7}}}, {"quantity": "the polarisation that reverses by the layered hexagonal structure, in μC/cm²", "methods_and_checks": ["DFT, from structures that the learned potential PET-MAD proposed. Each semilocal functional has its own relaxations, and any other method is a single point on those of r²SCAN+rVV10. A film is a bulk cell, strained from its own composition's stress-free wurtzite phase. The nearest checks against measurements follow, for r²SCAN+rVV10. The polarisation, against the remanent one of AlScN, AlBN, AlYN, AlGdN, GaScN and ZnMgO films: 7% off on 15 values (mark 10%); the changes are 37% off; 6 of 6 go the right way. This met our marks."], "members": [{"member": "Sc", "r²SCAN+rVV10": 139.7, "r²SCAN": 139.3, "PBEsol": 138.8, "LDA": 141.1}, {"member": "B", "r²SCAN+rVV10": 148.3, "r²SCAN": 147.9, "PBEsol": 147.6, "LDA": 150.1}, {"member": "Y", "r²SCAN+rVV10": 137.2, "r²SCAN": 136.8, "PBEsol": 136.4, "LDA": 138.7}, {"member": "Gd", "r²SCAN+rVV10": 137.3, "r²SCAN": 136.9, "PBEsol": 136.5, "LDA": 138.8}, {"member": "La", "r²SCAN+rVV10": 136.9, "r²SCAN": 136.4, "PBEsol": 136.1, "LDA": 138.4}, {"member": "Lu", "r²SCAN+rVV10": 138.4, "r²SCAN": 138.0, "PBEsol": 137.6, "LDA": 139.9}, {"member": "In", "r²SCAN+rVV10": 142.1, "r²SCAN": 141.8, "PBEsol": 141.5, "LDA": 144.0}], "agreement": {"margin": 0.3, "all methods": {"on_each_member's_sign": {"agree": 7, "disagree": 0}, "on_each_pair's_order": {"agree": 19, "disagree": 0, "too_close_to_tell": 2}}, "r²SCAN against r²SCAN+rVV10": {"on_each_member's_sign": {"agree": 7, "disagree": 0}, "on_each_pair's_order": {"agree": 19, "disagree": 0, "too_close_to_tell": 2}, "mean_difference": -0.4, "mean_absolute_difference_as_percent_of_the_mean_size": 0.3, "mean_absolute_difference_in_changes_between_members_as_percent_of_their_mean_size": 1.3}, "PBEsol against r²SCAN+rVV10": {"on_each_member's_sign": {"agree": 7, "disagree": 0}, "on_each_pair's_order": {"agree": 19, "disagree": 0, "too_close_to_tell": 2}, "mean_difference": -0.771, "mean_absolute_difference_as_percent_of_the_mean_size": 0.6, "mean_absolute_difference_in_changes_between_members_as_percent_of_their_mean_size": 2.4}, "LDA against r²SCAN+rVV10": {"on_each_member's_sign": {"agree": 7, "disagree": 0}, "on_each_pair's_order": {"agree": 19, "disagree": 0, "too_close_to_tell": 2}, "mean_difference": 1.59, "mean_absolute_difference_as_percent_of_the_mean_size": 1.1, "mean_absolute_difference_in_changes_between_members_as_percent_of_their_mean_size": 4.5}}}]}